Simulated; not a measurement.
{"formula": "KEuW2O8", "space_group": "C2/c", "property": "band gap and magnetic moments under pressure", "method": {"name": "r²SCAN, from cells of slightly less and more volume with the shape and atoms relaxed, at 0 K", "program": "dft", "known_error": "In our tests of r²SCAN on nine mostly stiff crystals without moments, the gap's dE/d ln V was on average 1.0 eV from the measured one and its dE/dP 7 meV per GPa, though a soft crystal's error per GPa can be many times that, and those tests say nothing of a magnet's slopes."}, "notes": ["The slopes leave out spin–orbit coupling, which can change them.", "The remaining notes are on the crystal's structure and ground state.", "r²SCAN puts Eu's filled 4f levels too high, which narrows the gap of a compound of divalent Eu or closes it, and its volume can be 5% too small. It also binds trivalent Eu too weakly, by about 0.6 eV for each Eu atom beyond its usual error, in our test against measurement.", "Beside the open 4f shell of trivalent Ce, Eu or Yb, the gap in r²SCAN usually opens at the 4f levels, and was 4 to 8 times too narrow in our tests on five oxides.", "r²SCAN can choose the wrong magnetic order, or give one to a crystal that really has none."], "caution": "The crystal's structure or ground state is in some doubt; see the notes after the results.", "structure": {"cell": {"a": 10.771, "b": 10.515, "c": 7.597, "beta": 130.9}, "sites": [["K", "4e", 0, 0.202, 0.25], ["Eu", "4e", 0, 0.7727, 0.25], ["W", "8f", 0.1952, 0.5007, 0.7352], ["O", "8f", 0.0235, 0.3933, 0.9725], ["O", "8f", 0.1289, 0.0805, 0.6877], ["O", "8f", 0.19, 0.4271, 0.4425], ["O", "8f", 0.2266, 0.1559, 0.131]], "relaxed_in": "r²SCAN", "starting_structure": "a calculated one from the Materials Project"}, "values": {"gap_slope_with_pressure_meV_per_GPa": 21.1, "gap_slope_with_log_volume_eV": -1.85, "least_direct_gap_slope_with_log_volume_eV": -2.27, "log_moment_slope_with_log_volume": 0.15, "hydrostatic_bulk_modulus_GPa": 87.5}, "ground_state": {"method": "r²SCAN", "program": "dft", "energy_above_hull_meV_per_atom": 0, "band_gap_eV": 0.65, "band_gap_with_spin_orbit_eV": 0.66, "magnetic_order": "antiferromagnetic"}, "notes_on_the_results": {"notes": ["With 2% less and more volume (steps of 0.02 in ln V), and the shape and atoms relaxed, in the same magnetic order, the pressure changes by +1.89 and −1.61 GPa, which is a bulk modulus of 87.5 GPa. Each 1% of volume changes a by 0.49%, b by 0.31% and c by 0.39%, and the angles too.", "The r²SCAN gap changes by +39 meV when squeezed and by −35 meV when stretched, so dE/d ln V is −1.85 eV and dE/dP is 21.1 meV per GPa.", "The least direct gap changes by +47 meV when squeezed and by −44 meV when stretched, so its dE/d ln V is −2.27 eV and its dE/dP is 25.9 meV per GPa.", "The integral of the spin density's size, which is 0.52 μB per atom, changes by −0.29% when squeezed and by +0.31% when stretched, so d ln m/d ln V is 0.15.", "The remaining notes are on the crystal's structure and ground state.", "Its Eu has a moment of about 6 μB, which marks it as trivalent, or nearly so. The real trivalent ion has no moment in its ground state, since its orbital moment, which is left out here, cancels its spin. r²SCAN also puts its one empty majority-spin 4f level at or just above the Fermi level, which closes any real gap or makes it far too narrow.", "In its magnetic order, a distortion strains the crystal by up to 0.7% and shifts atoms by up to 0.06 Å, which is averaged out in the structure that is given."]}, "run_times": {"this_property": ["r²SCAN relaxation in a fixed cell, 9 runs (48 atoms, 75 k-points, spin-polarised): from 3.2 min (3 steps) to 7.3 min (6 steps) on 16 vCPUs (AMD EPYC), summing to 46 min.", "r²SCAN single point with band energies, 3 runs (48 atoms, 75 k-points, bands at 22 k-points, spin-polarised): 82 to 88 s each on 16 vCPUs (AMD EPYC), summing to 4.2 min.", "Together these used 13 vCPU-hours."]}}